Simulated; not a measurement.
{"formula": "CuFe2S3", "space_group": "Pnma", "property": "the elastic constants, and the bulk, shear and Young's moduli", "method": {"name": "small strains, starting from the crystal as relaxed in vdW-DF2", "program": "VASP 6.6.1", "run_in": "vdW-DF2", "as_run": ["VASP strained the relaxed crystal, in vdW-DF2."], "in_general": "The cell is strained slightly along each independent direction, its atoms are relaxed, and the elastic constants are read from the stresses, in the ground state's own method and magnetic order. The moduli are Hill's means for a dense polycrystal at 0 K. They say how a perfect crystal gives at first, and nothing of when it yields or breaks. Our DFT code, VASP or ABINIT gives the forces and stresses, and our own scripts fit the constants to them. Outside our DFT code they also relax the atoms, and they correct VASP's stress for its cutoff."}, "notes": ["VASP strained the relaxed crystal, in vdW-DF2."], "values": {"bulk_modulus_in_GPa": 55, "shear_modulus_in_GPa": 23, "Young's_modulus_in_GPa": 60}, "structure": {"cell": {"a": 6.408, "b": 11.328, "c": 6.569}, "sites": [["Cu", "4c", 0.1219, 0.25, 0.0819], ["Fe", "8d", 0.1355, 0.0854, 0.5832], ["S", "4c", 0.2541, 0.25, 0.4167], ["S", "8d", 0.2282, 0.5834, 0.404]], "relaxed_in": "vdW-DF2", "starting_structure": "a measured one from the Crystallography Open Database"}, "notes_on_the_results": {"notes": ["Elastic constants in GPa (atoms relaxed under strains of about 1%, x along a and y in the plane of a and b): C₁₁ = 93.7, C₁₂ = 35.0, C₁₃ = 34.2, C₂₂ = 89.1, C₂₃ = 42.8, C₃₃ = 90.6, C₄₄ = 24.0, C₅₅ = 20.4, C₆₆ = 16.9.", "A polycrystal, by Hill's mean: bulk modulus 55.2 GPa, shear modulus 22.6 GPa, Young's modulus 59.7 GPa, Poisson's ratio 0.32."]}, "run_times": {"this_calculation": ["The learned potential PET-OMat, finite-difference Hessian to precondition DFT's relaxation, 7 runs (24 atoms): 12 to 15 s each on 4 vCPUs (AMD EPYC), summing to 93 s.", "VASP, vdW-DF2 relaxation in a fixed cell for the elastic constants, 7 runs (24 atoms, 405 k-points, spin-polarised): from 2.2 h (4 steps) to 7.6 h (6 steps) on 32 vCPUs, summing to 31 h.", "Together these used 1001 vCPU-hours."]}}